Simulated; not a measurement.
{"formula": "MgPd3Sn3", "space_group": "R-3", "property": "electric field gradients and quadrupole couplings", "method": {"name": "r²SCAN", "program": "our DFT code", "known_error": "In our tests on 74 crystals, 83 quadrupole couplings of various elements lay typically 10% from the measured ones, and within 25% four times in five, though small ones can be far off."}, "notes": ["The gradients are for atoms at rest. Vzz is the tensor's principal value of largest size. A coupling is the size of eQVzz/h, for the isotope's tabulated quadrupole moment Q (Stone, IAEA, INDC(NDS)-0833, 2021).", "Spin–orbit coupling is left out, which can move the gradients at and beside Sn. In our tests it moved some heavy elements' by next to nothing, and Bi's in Bi₂Se₃ by over half.", "The gradient at Pd is what is left of large parts that cancel. In our repeats of gradients over 0.3 × 10²¹ V/m² that passed our other checks, our DFT code's and VASP's sizes differed by over a quarter at 3 of 36 sites of Pd and 12 of 55 of Pt."], "caution": "Some of these results are doubtful; see the notes after them.", "values": {"sites": {"Mg": {"Vzz_1e21_V_per_m2": 2.56, "asymmetry": 0.0, "Vzz_axis": "along c", "isotope": "25Mg", "quadrupole_coupling_size_MHz": 12.3, "highest_NQR_line_MHz": 3.69}, "Pd": {"Vzz_1e21_V_per_m2": -1.7, "asymmetry": 0.15, "isotope": "105Pd", "quadrupole_coupling_size_MHz": 27.1, "highest_NQR_line_MHz": 8.1}, "Sn": {"Vzz_1e21_V_per_m2": -14.4, "asymmetry": 0.55}}}, "structure": {"cell": {"a": 7.878, "c": 16.112}, "sites": [["Mg", "6c", 0, 0, 0.1676], ["Pd", "18f", 0.0017, 0.3427, 0.4458], ["Sn", "18f", 0.0048, 0.3195, 0.6119]], "relaxed_in": "r²SCAN", "starting_structure": "a calculated one from the Alexandria database"}, "ground_state": {"method": "r²SCAN", "program": "our DFT code", "energy_above_hull_meV_per_atom": 45, "magnetic_order": "none"}, "notes_on_the_results": {"notes": ["At Pd and Sn, a coarser mesh of k-points may change the gradient by up to a quarter, or by 0.04 × 10²¹ V/m² where it is small."]}, "run_times": {"this_property": ["Our DFT code, r²SCAN single point with electric field gradients, 2 runs (14 atoms): 15 s (324 k-points) and 22 s (640 k-points) on 16 vCPUs (Intel Xeon)."]}}